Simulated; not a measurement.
{"fragment": "Ir(hfac)(CO)2", "formula": "IrC7HO4F6", "covered_by": "CO*, 14 in the cell, or 7.7 a nm²", "abbreviations": {"hfac": "hexafluoroacetylacetonate, C5HO2F6"}, "face": "Ir(211)", "about": "Part of a network of reactions for the thermal atomic layer deposition of Ir on itself. The slab was cut from the crystal at rev-vdW-DF2's lattice (a = 3.859 Å), and is 8.5 Å thick, with its lowest 50% of atoms held. It has (111) terraces three atoms wide, between (100) steps. In rev-vdW-DF2's tests of this slab with Cl, CO and an adatom, a finer k-mesh than the energies' moved an energy of adsorption by up to 0.008 eV (0.4%), a wider cell (where the site was the same) by 0.009 eV (0.5%), and more held layers by 0.02 eV (1.2%), where the percentages are of those energies' mean size.", "method": "Plane-wave PAW DFT in our DFT code. rev-vdW-DF2 made the structures and vibrations, from starts that learned potentials proposed, and r²SCAN+rVV10, optB88-vdW and RPBE are single points on those structures. optB88-vdW is close kin to rev-vdW-DF2, so their agreement shows little. RPBE has no dispersion, so it binds large fragments too weakly, to the slab and to each other. A star marks what is adsorbed. Energies are electronic, with no zero-point energy unless they say so. PET-MAD ran with D3 dispersion. The slab is Ir120, with its lowest 60 atoms held, in a cell of 1.82 nm² by 30 Å, with a dipole correction. Its k-mesh is 2×2 shifted for structures and 2×2 shifted for energies, which are extrapolated from a Gaussian smearing of 0.2 eV. Each energy had a search for lower electronic states. rev-vdW-DF2's also tested for a magnet, and the other methods have spin only where it found one. In a bond or a structure the slab's atoms are marked (s) and the layer's (l), and z is from the slab's highest atom under the layer alone. Atoms count as bonded within 1.22 times the sum of their covalent radii plus 0.1 Å, and hollows of different stacking aren't told apart. Wavenumbers are with the slab held still, so by the reduced mass the stretch of a bond to one of its atoms is too low, by up to about half where that atom is much the lighter. The layer is held still too, so the stretch of a heavy atom's bond to one of its light atoms can be several times too low. The layer's copies are spectators, and whatever the equation names is added to them. Every structure has that same count, which stay whole on the slab but are arranged anew, and its energy is taken against the layer alone, as its own search arranged it, which needn't be the lowest way. What is added can squeeze the spectators into the rest of a small cell, which can cost more than on a wide face at this coverage. Only a metal atom that is added, bare or in a complex, may bond to spectators, and not if one of its ligands is their like. Any other bond to one counts as another species, and so as another step. Whether such a layer would form, or last at a process's temperature, isn't tested here.", "the_layer_alone_in_rev-vdW-DF2": {"copies_by_their_bonds": {"C to 1 Ir": 14}}, "known_errors": ["Against 9 binding energies of H, O and small molecules on Ru, Rh and Ir, derived from measurements, the mean absolute error was 0.33 eV (29% of the mean size) in rev-vdW-DF2, 0.49 (43%) in r²SCAN+rVV10, 0.33 (29%) in optB88-vdW and 0.29 (25%) in RPBE. In rev-vdW-DF2, all of them were too strong. RPBE's error is mostly that of NH₃ and two alkanes, which it binds too weakly or not at all. In rev-vdW-DF2, 7 differences between them of over 0.2 eV (0.61 on average) were 25% off, and 100% had the right sign. So rev-vdW-DF2 missed our pass mark (0.2 eV and 25%, with differences under 50% off and 85% right in sign). Trends between faces are barely tested. No measured case had a halogen, a precursor or a large ligand, or was on Mo or a compound.", "In all 26 whole reactions that were checked against tabulated enthalpies (of metal halides, carbonyls and RuO₄), all four methods put the way from the gaseous precursor to the film too far uphill, by a mean 1.6 to 1.9 eV a molecule (47% to 57% of the mean size). Their spread doesn't show this error, and how it's shared among the steps is unknown.", "That check is of clean faces. Among spectators only two values were checked, water's binding among O on Ru and CO's barrier to burning among O on Rh (with 0.44 of a layer, against the measured 0.5), and the mean absolute error was 0.18 eV (20% of the mean size) in rev-vdW-DF2, 0.33 (37%) in r²SCAN+rVV10, 0.18 (21%) in optB88-vdW and 0.27 (30%) in RPBE. These are too few for a pass.", "A lower arrangement may exist. A fragment that is no step's reactant has seldom had such a start.", "Of 161 random states and tops on covered faces, a search twice as long from another seed found one lower by over 0.1 eV for 29 (18%), by 1.12 eV at most, and only a higher one for 25. It found one for 1 of the 2 that had none.", "In 14 random cases with no spin in the narrower cells, VASP's r²SCAN+rVV10 gave the saddles' heights over their two ends within 0.008 eV of this program's on average (1.0% of their mean size), and 0.04 eV at worst."], "search": "The learned potential PET-MAD relaxed 56 starts, and then 32 changes to the lowest. The starts brought the free molecule down onto the layer or into a hole in it, or took its poses from the clean face, so a lower form may lie behind a barrier. Some were set aside, as it broke up (6 starts). Another learned potential relaxed the lowest again. DFT relaxed 5 of the proposed structures.", "reaction": "Ir(hfac)(CO)2(g) → Ir(hfac)(CO)2*", "its_energy_eV": {"covered": {"rev-vdW-DF2": -1.4, "r²SCAN+rVV10": -2.22, "optB88-vdW": -1.42, "RPBE": 2.8, "range": "5.02 eV, 256% of their mean size (0.82 eV without RPBE)", "signs": "differ, but only by RPBE's"}, "clean": {"rev-vdW-DF2": -4.2, "r²SCAN+rVV10": -5.01, "optB88-vdW": -4.12, "RPBE": -1.64}}, "rise_from_the_clean_face_eV": {"rev-vdW-DF2": 2.81, "r²SCAN+rVV10": 2.79, "optB88-vdW": 2.7, "RPBE": 4.45, "range": "1.75 eV, 55% of their mean size (0.11 eV without RPBE)", "signs": "agree"}, "entrance": "PET-MAD pressed the molecule through the layer onto the slab and lifted it off in several ways, and DFT relaxed only the highest point of the lowest one or two, with the height of its centre held and springs that keep its bonds from stretching far, which can raise it. A point whose layer then moved by over 0.8 Å is passed over, so the easiest way in may be lower. It lay 5.0 Å from the slab, and at -0.17 eV against the free molecule in rev-vdW-DF2. So no clear barrier over the gas was seen, but the potential may hide one further in. The layer moved by up to 0.4 Å in that relaxation, so a point further in may lie higher.", "in_rev-vdW-DF2": {"bonded": "Ir to 4 Ir; C to 1 Ir (×4); O to 1 Ir", "bonded_on_the_clean_face": "Ir to 5 Ir; C to 1 Ir (×4); O to 1 Ir", "bonds_to_the_slab_Å": {"Ir1–Ir(s)": [2.53, 2.65, 2.67, 2.95], "C2–Ir(s)": [2.05], "C4–Ir(s)": [2.17], "O6–Ir(s)": [1.99], "C7–Ir(s)": [2.21], "C8–Ir(s)": [2.17]}, "own_bonds_Å": {"Ir1–C2": 2.1, "C2–O3": 1.18, "Ir1–C4": 1.97, "C4–O5": 1.17, "O6–C7": 1.34, "C7–C8": 1.46, "C8–C10": 1.49, "Ir1–O11": 2.12, "C10–O11": 1.23, "C10–C12": 1.57, "C12–F13": 1.33, "C12–F14": 1.35, "C12–F15": 1.35, "C7–C16": 1.54, "C16–F17": 1.36, "C16–F18": 1.34, "C16–F19": 1.35}, "bader_charge_e": -0.66, "bader_charges_e": {"Ir1": 0.45, "C2": 0.82, "O3": -1.05, "C4": 0.83, "O5": -1.04, "O6": -0.96, "C7": 0.57, "C8": -0.12, "C10": 0.95, "O11": -1.07, "C12": 1.8, "F13": -0.61, "F14": -0.61, "F15": -0.61, "C16": 1.78, "F17": -0.65, "F18": -0.6, "F19": -0.63}, "work_function_eV": {"the_layer_alone": 6.36, "with_it": 6.41}, "wavenumbers_cm-1": "28 35 58 64 70 83 99 113 121 128 130 139 167 174 178 207 222 238 260 287 290 311 322 344 395 412 430 443 465 471 476 478 497 524 559 587 612 667 673 727 791 809 936 1007 1061 1072 1090 1127 1139 1193 1209 1233 1340 1614 1760 1859 3065", "to_the_nearest_spectators_Å": ["H9–C(l) 2.34", "F19–O(l) 2.66", "O3–O(l) 2.73"], "structure_Å": "Ir1 0.00 0.00 0.75; C2 1.56 -1.36 1.11; O3 1.89 -1.67 2.20; C4 -1.29 -0.92 1.92; O5 -1.64 -1.17 3.01; O6 4.31 0.29 1.85; C7 4.29 1.63 1.95; C8 3.02 2.34 2.13; H9 3.19 3.27 2.68; C10 1.87 1.66 2.78; O11 0.93 0.99 2.38; C12 1.85 1.93 4.33; F13 0.81 1.32 4.91; F14 1.76 3.26 4.56; F15 2.99 1.47 4.88; C16 5.53 2.14 2.69; F17 6.64 2.04 1.91; F18 5.75 1.41 3.79; F19 5.40 3.43 3.06; Ir(s) -0.05 -0.91 -1.61; Ir(s) -0.57 1.76 -1.54; Ir(s) 1.88 0.90 -0.88; Ir(s) -2.18 -1.35 -0.02; Ir(s) 2.36 -1.75 -0.74; Ir(s) 4.34 0.02 -0.12; Ir(s) 3.68 2.61 0.07; C(l) 3.49 5.43 1.82; O(l) 7.65 4.66 2.34; O(l) 1.78 -4.39 2.13"}, "doubts": ["Some of these results are doubtful; see the notes after them."], "notes_on_the_results": {"doubts": ["On PET-MAD 6 of 56 starts of Ir(hfac)(CO)2* broke up, so it may split where it reaches the slab, as most of those starts put it in a ready hole in the layer. Its state is only the lowest that stayed whole.", "In rev-vdW-DF2 1 of 4 starts of Ir(hfac)(CO)2* on the clean face didn't stay as they were. The lowest of those became Ir(hfac)(CO)* + CO*, 0.40 eV below the given state, which may be short-lived."]}, "run_times": ["a search for a fragment's layers with the learned potential PET-MAD (196 atoms): 5,091 s on 16 vCPUs (AMD EPYC).", "anneals by molecular dynamics, and relaxations with a learned potential, and not DFT (148 atoms): 40 s on one shared H100.", "relaxations with a learned potential, and not DFT, 2 runs (148 to 167 atoms): 1 to 3 s each on one shared H100.", "rev-vdW-DF2 relaxation of a slab in our DFT code, 9 runs (148 to 167 atoms): 504 to 2,167 s each on 16 vCPUs (AMD EPYC, Intel Xeon).", "rev-vdW-DF2 single point on a slab in our DFT code, with a search for lower electronic states, 6 runs (148 to 167 atoms): 107 to 904 s each on 16 vCPUs (AMD EPYC, Intel Xeon).", "a search for a fragment's poses with the learned potential PET-MAD (139 atoms): 3,022 s on 16 vCPUs (AMD EPYC).", "a search for a fragment's poses among spectators with the learned potential PET-MAD (167 atoms): 2,048 s on 16 vCPUs (Intel Xeon).", "r²SCAN+rVV10 single point on a slab in our DFT code, with a search for lower electronic states, 4 runs (148 to 167 atoms): 440 to 1,286 s each on 16 vCPUs (AMD EPYC, Intel Xeon).", "optB88-vdW single point on a slab in our DFT code, with a search for lower electronic states, 4 runs (148 to 167 atoms): 114 to 264 s each on 16 vCPUs (AMD EPYC, Intel Xeon).", "RPBE single point on a slab in our DFT code, with a search for lower electronic states, 4 runs (148 to 167 atoms): 79 to 245 s each on 16 vCPUs (AMD EPYC, Intel Xeon).", "a run of our DFT code that needed more memory (167 atoms): 1,166 s on 16 vCPUs (Intel Xeon).", "rev-vdW-DF2 single point on a slab in our DFT code, with a search for lower electronic states (167 atoms): 500 s on 32 vCPUs (Intel Xeon).", "rev-vdW-DF2 force constants of an adsorbate by finite differences in our DFT code, 4 runs (167 atoms): 1,256 to 2,805 s each on 16 vCPUs (AMD EPYC, Intel Xeon).", "rev-vdW-DF2 relaxation with a molecule's height held in our DFT code, with the learned potential PET-MAD choosing the steps, 2 runs (167 atoms): 1,066 to 2,874 s each on 16 vCPUs (Intel Xeon)."]}